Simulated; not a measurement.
{"formula": "LaNiGe2", "space_group": "Cmcm", "property": "electron–phonon coupling and superconductivity", "method": {"name": "Harmonic phonons and their coupling to the electrons by linear response in r²SCAN, without spin–orbit coupling, and then the isotropic Eliashberg equations, with an assumed μ* of 0.13, the conventional value (arXiv:cond-mat/9604124), which we take at the phonons' root mean square energy", "program": "dft", "known_error": "In our tests on 39 superconductors it gave 0.3 to 5.5 times the measured transition temperature, and typically 1.3 times, on 20 its λ was typically 1.5 times the value inferred from experiment, and a few metals that hardly superconduct, or don't, got transitions of up to 12 K."}, "notes": ["The mesh of phonons stands for a supercell 13 Å wide. The electrons' smearing of 0.4 eV, with which the phonons were calculated, can hide a weak charge-density wave. For the sums over the Fermi surface, the phonons and their coupling were interpolated onto a much denser mesh.", "In our test, V and two compounds of Ni got three to five times their measured transitions, and other crystals that are rich in V, Cr or Ni may too.", "A transition temperature of zero means that none was found down to 0.1 K.", "Our own script gets the gap at 0 K, which is Δ and not 2Δ, from the isotropic transition by Mitrović's fit, the coherence length from that gap, and the penetration depth from λ and the plasma energy, as means over directions for a crystal without defects."], "caution": "Some of these results are doubtful; see the notes after them.", "values": {"electron_phonon_coupling_lambda": 0.4, "lambda_by_the_element_that_moves": {"La": 0.12, "Ni": 0.08, "Ge": 0.2}, "three_lowest_branches_share_of_lambda_percent": 18, "most_strongly_coupled_share_of_the_zone_that_gives_half_of_lambda_percent": 41, "superconducting_temperature_K": 0.3, "superconducting_temperature_at_other_mu_star_K": {"0.10": 0.7, "0.16": 0}, "superconducting_temperature_anisotropic_K": 0.41, "superconducting_temperature_by_mcmillans_formula_K": 0.34, "superconducting_temperature_by_allen_and_dynes_formula_K": 0.34, "superconducting_gap_meV": 0.046, "london_penetration_depth_nm": 55, "coherence_length_nm": 1800, "sommerfeld_coefficient_with_phonon_enhancement_mJ_per_K2_per_mol_of_formula_units": 6.0, "states_of_both_spins_at_fermi_level_per_eV_per_atom": 0.45, "plasma_energy_eV": 4.3, "root_mean_square_fermi_speed_1e6_m_per_s": 0.55, "coupling_weighted_logarithmic_mean_phonon_energy_meV": 15, "coupling_weighted_root_mean_square_phonon_energy_meV": 17, "lambda_times_mean_square_phonon_energy_meV2": 110, "phonon_energy_below_which_half_of_lambda_lies_meV": 15, "highest_phonon_energy_meV": 31}, "structure": {"cell": {"a": 4.329, "b": 16.857, "c": 4.238}, "sites": [["La", "4c", 0, 0.1089, 0.25], ["Ni", "4c", 0, 0.3168, 0.25], ["Ge", "4c", 0, 0.4566, 0.25], ["Ge", "4c", 0, 0.75, 0.25]], "relaxed_in": "r²SCAN", "starting_structure": "a calculated one from the Materials Project"}, "ground_state": {"method": "r²SCAN", "program": "dft", "energy_above_hull_meV_per_atom": 0, "magnetic_order": "none"}, "notes_on_the_results": {"notes": ["The anisotropic transition temperature is from equations that let the gap vary over the Fermi surface, and follow the density of states away from the Fermi level. At a quarter of that temperature, the middle 90% of the states at the Fermi level have gaps of 0.023 to 0.076 meV, a spread of 92% of their mean. With a transition under 1 K, that spread is unsure, and isn't among the values.", "With an eighth of the points on the mesh for the Fermi surface, λ comes out 2% lower, and the transition within 0.1 K. The full mesh's density of states is within 3% of the converged one. The phonons' own mesh wasn't refined. The phonons were calculated directly at none of the wavevectors that would double the primitive cell, so an instability there could be missed."]}, "run_times": {"this_property": ["r²SCAN single point, 2 runs (8 atoms): 6 s (64 k-points) and 18 s (540 k-points) on 4 vCPUs (AMD EPYC).", "r²SCAN relaxation (8 atoms, 280 k-points, 2 steps): 7 s on 16 vCPUs (AMD EPYC).", "r²SCAN DFPT electron–phonon coupling with its ground state, Boltzmann resistivity and Eliashberg equations (8 atoms, 405 k-points, 15-point q-mesh, 7,680-point fine k- and q-mesh): 38 min on 60 vCPUs (Intel Xeon).", "Together these used 38 vCPU-hours."]}}